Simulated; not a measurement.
{"formula": "YMgAl4", "space_group": "Immm", "property": "Bader charges", "method": {"name": "r²SCAN, with Bader's analysis of the density", "program": "our DFT code", "known_error": "In our tests on over 100 crystals, our DFT code's and VASP's mean charges of an element differed by 0.01 e in the median, and by about 0.3 e at most, in perchlorates, where our DFT code's match a calculation with all the electrons."}, "notes": ["A Bader charge is not an oxidation state: in a salt it's usually smaller, and in an alloy it also counts how the atoms share the space.", "Our own script averages the atoms' charges, and gives any maximum of the density on a bond between two like atoms of a non-metal or metalloid to those atoms.", "Electrons between the atoms, as in an electride, count as an atom's unless the density has a maximum there."], "caution": "The crystal's structure or ground state is in some doubt; see the notes after the results.", "values": {"mean_charges_e": {"Y": 1.4, "Mg": 1.51, "Al": -0.73}, "mean_basin_volumes_Å3": {"Y": 16.8, "Mg": 6.8, "Al": 23.9}}, "structure": {"cell": {"a": 4.465, "b": 6.59, "c": 8.109}, "sites": [["Y", "2a", 0, 0, 0], ["Mg", "2d", 0.5, 0, 0.5], ["Al", "8l", 0, 0.2184, 0.3361]], "relaxed_in": "r²SCAN", "starting_structure": "a calculated one from the Alexandria database"}, "ground_state": {"method": "r²SCAN", "program": "our DFT code", "energy_above_hull_meV_per_atom": 37, "magnetic_order": "none"}, "notes_on_the_results": {"notes": ["The remaining notes are on the crystal's structure and ground state.", "Another structure of this formula, one from the Materials Project in space group P-3m1, lies 9 meV per atom below the crystal."]}, "run_times": {"this_property": ["Our DFT code, r²SCAN single point with Bader charges (6 atoms, 768 k-points): 21 s on 4 vCPUs (Intel Xeon)."]}}